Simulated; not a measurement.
{"formula": "Ba3NiRu2O9", "space_group": "P6_3/mmc", "property": "surface energy and band edges", "of": {"face": "(1 0 -1 1)", "terminations": ["BaO, with Ni at 0.35 Å beneath it as cut", "Ba2O6, with Ru at 0.29 Å beneath it as cut"]}, "method": {"name": "r²SCAN+U (U = 2.4 eV on Ni) on a slab", "program": "dft"}, "notes": ["The cut breaks 25.5 Ba–O (2.87 to 2.98 Å), 4.6 Ni–O (2.07 Å) and 1.2 Ru–O (1.90 Å) bonds per nm², for the two new faces together.", "The slab's two sides differ, so its energy and stress are their means, and any pair of numbers is in the order of the terminations.", "With a U, the d or f electrons at a face may have several states, and no other was sought.", "The slab is bare and stoichiometric. A learned potential (PET-OMat) chose its cut and starting positions, from which r²SCAN+U relaxed it, with its middle held.", "The remaining notes are on the crystal's structure and ground state.", "A non-collinear magnetic order, of which none was calculated, may be lower.", "r²SCAN+U can choose the wrong magnetic order, or give one to a crystal that really has none."], "caution": "Some of these results are doubtful; see the notes after them.", "values": {"mean_surface_energy_J_per_m2": null, "ionisation_energy_eV": null, "electron_affinity_eV": null}, "structure": {"cell": {"a": 5.757, "c": 14.155}, "sites": [["Ba", "2b", 0, 0, 0.25], ["Ba", "4f", "1/3", "2/3", 0.0889], ["Ni", "2a", 0, 0, 0], ["Ru", "4f", "1/3", "2/3", 0.6538], ["O", "6h", 0.5163, 0.0326, 0.25], ["O", "12k", 0.1708, 0.3416, 0.5832]], "relaxed_in": "r²SCAN+U (U = 2.4 eV on Ni)", "starting_structure": "a calculated one from the Materials Project", "slab": {"atoms": 300, "thickness_A": 23.5, "surface_cell": {"a": 11.52, "b": 15.28, "gamma": 79.2}}}, "ground_state": {"method": "r²SCAN+U", "program": "dft", "energy_above_hull_meV_per_atom": 0, "magnetic_order": "antiferromagnetic"}, "notes_on_the_results": {"notes": ["The slab, or the cell that it's set against, may not have kept the crystal's state of spins and orbitals, since the slab has under a quarter of that cell's gap. So its figures are unreliable, and none is given as a value.", "The remaining notes are on the crystal's structure and ground state.", "In its magnetic order, a distortion shifts atoms by up to 0.05 Å, which is averaged out in the structure that is given.", "The crystal has moments on Ru, which has no U, and in our tests on such compounds the gap in r²SCAN+U was typically a third of HSE06's.", "The ground state leaves out spin–orbit coupling, which is strong on Ru, and can change or remove the moments, and with them the order and any gap."], "on_the_method": {"known_error": "None applies, since it gives no value."}}, "run_times": {"this_property": ["The learned potential PET-OMat, first guess at the structure, which DFT may not use (60 atoms): 10 s on 4 vCPUs (AMD EPYC).", "The learned potential PET-OMat, screening and relaxations of candidate slabs, 5 runs: from 8 s (at most 96 atoms) to 14 min (at most 200 atoms, 9 faces) on 16 vCPUs (AMD EPYC), summing to 22 min.", "r²SCAN+U single point, 16 runs (spin-polarised): from 33 s (60 atoms, 24 k-points) to 15 min (300 atoms, 4 k-points, cell with vacuum) on 16 vCPUs (AMD EPYC), summing to 71 min.", "r²SCAN+U single point, 5 runs (spin-polarised, cell with vacuum): from 14 min (300 atoms, 4 k-points) to 82 min (300 atoms, 20 k-points) on 32 vCPUs, summing to 3.3 h.", "r²SCAN+U relaxation in a fixed cell, 6 runs (spin-polarised, cell with vacuum): from 2.2 min (60 atoms, 6 k-points, 9 steps) to 14 min (180 atoms, 8 k-points, 5 steps) on 16 vCPUs (AMD EPYC), summing to 49 min.", "r²SCAN+U relaxation in a fixed cell, 3 runs (spin-polarised, cell with vacuum): from 17 min (300 atoms, 4 k-points, 6 steps) to 55 min (300 atoms, 12 k-points, 7 steps) on 32 vCPUs, summing to 97 min.", "r²SCAN+U single point with band energies, 2 runs (300 atoms, bands at 14 k-points, spin-polarised, cell with vacuum): 41 min (6 k-points) and 68 min (20 k-points) on 32 vCPUs.", "r²SCAN+U single point with band energies, 3 runs (spin-polarised): from 21 s (60 atoms, 18 k-points, bands at 1 k-point) to 24 min (180 atoms, 10 k-points, bands at 18 k-points, cell with vacuum) on 16 vCPUs (AMD EPYC), summing to 32 min.", "HSE06 single point with band energies (60 atoms, 8 k-points, bands at 3 k-points, spin-polarised): 1.9 min on 32 vCPUs (AMD EPYC).", "HSE06 single point, out of memory (180 atoms, 4 k-points, spin-polarised, cell with vacuum): 2.8 min on 16 vCPUs (AMD EPYC).", "HSE06 single point (60 atoms, 6 k-points, spin-polarised, cell with vacuum): 6.2 min on 16 vCPUs (AMD EPYC).", "HSE06 single point (120 atoms, 6 k-points, spin-polarised, cell with vacuum): 12 min on 32 vCPUs (AMD EPYC).", "Together these used 272 vCPU-hours.", "These runs were for 5 cuts of its faces together."]}}